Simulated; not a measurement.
{"formula": "Zr2Zn16In", "space_group": "R3m", "property": "Bader charges", "method": {"name": "r²SCAN, with Bader's analysis of the density", "program": "our DFT code", "known_error": "In our tests on over 100 crystals, our DFT code's and VASP's mean charges of an element differed by 0.01 e in the median, and by about 0.3 e at most, in perchlorates, where our DFT code's match a calculation with all the electrons."}, "notes": ["Sites are numbered by element in the order of the structure's list, and are given only where an element's atoms differ by 0.05 e or more.", "A Bader charge is not an oxidation state: in a salt it's usually smaller, and in an alloy it also counts how the atoms share the space.", "Our own script averages the atoms' charges, and gives any maximum of the density on a bond between two like atoms of a non-metal or metalloid to those atoms.", "Electrons between the atoms, as in an electride, count as an atom's unless the density has a maximum there."], "values": {"mean_charges_e": {"Zr": 1.43, "Zn": -0.17, "In": -0.15}, "charges_of_unlike_sites_e": {"Zn1": -0.13, "Zn2": -0.18, "Zn3": -0.13, "Zn4": -0.19, "Zn5": -0.17}, "mean_basin_volumes_Å3": {"Zr": 16.8, "Zn": 14.7, "In": 20.3}}, "structure": {"cell": {"a": 8.83, "c": 12.809}, "sites": [["Zr", "3a", 0, 0, 0], ["Zr", "3a", 0, 0, 0.3217], ["Zn", "3a", 0, 0, 0.5499], ["Zn", "9b", 0.1615, 0.8385, 0.1455], ["Zn", "9b", 0.1612, 0.8388, 0.491], ["Zn", "9b", 0.1771, 0.8229, 0.837], ["Zn", "18c", 0.0007, 0.3127, 0.6575], ["In", "3a", 0, 0, 0.758]], "relaxed_in": "r²SCAN", "starting_structure": "a calculated one from the Alexandria database"}, "ground_state": {"method": "r²SCAN", "program": "our DFT code", "energy_above_hull_meV_per_atom": 27, "magnetic_order": "none"}, "run_times": {"this_property": ["Our DFT code, r²SCAN single point with Bader charges (19 atoms, 400 k-points): 21 s on 16 vCPUs (AMD EPYC)."]}}